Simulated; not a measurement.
{"formula": "NaClO3", "space_group": "P2_13", "property": "relaxed structure and ground state", "method": {"name": "rev-vdW-DF2", "program": "VASP 6.6.1", "in_general": "The crystal is relaxed with density functional theory in VASP, a plane-wave PAW code, using rev-vdW-DF2, a nonlocal van der Waals functional, with spin. DFT starts from a learned potential's guess (PET-MAD or PET-OMat) where that lies near the starting structure, and from the starting structure too where the guess goes far. A few collinear magnetic orders are tried wherever a moment survives, and the relaxation keeps the starting symmetry unless such an order lowers it. All this is at 0 K, for perfectly ordered crystals, without zero-point energy, spin–orbit coupling or a Hubbard U. VASP gives the energies, forces and stresses, and our own optimiser moves the atoms and the cell, with the stress corrected for the finite cutoff."}, "structure": {"cell": {"a": 6.57}, "sites": [["Na", "4a", 0.0689, 0.0689, 0.0689], ["Cl", "4a", 0.4154, 0.4154, 0.4154], ["O", "12b", 0.0026, 0.2002, 0.4054]], "relaxed_in": "rev-vdW-DF2", "starting_structure": "a measured one from the Crystallography Open Database", "before_relaxation": {"space_group": "P2_13", "cell": {"a": 6.57}, "sites": [["Na", "4a", 0.064, 0.064, 0.064], ["Cl", "4a", 0.417, 0.417, 0.417], ["O", "12b", 0, 0.197, 0.408]]}}, "values": {"volume_Å3_per_atom": 14.18, "density_g_per_cm3": 2.49, "formation_energy_eV_per_atom": -0.761, "band_gap_eV": 5.52, "least_direct_gap_eV": 5.52, "magnetic_order": "none"}, "measured": ["Measured at an unlisted temperature: a = 6.570 Å (Zeitschrift für Kristallographie 71, 517, 1929; COD 1010216). Cells that old were often given in kX units, and so may be 0.2% too short. The relaxed volume is the same. In the measured cell, the relaxed fractional coordinates put every atom within 0.06 Å of its measured place."], "notes_on_the_results": {"notes": ["Relaxed NaClO₃: space group P2_13, 20 atoms in the primitive cell, 14.18 Å³ per atom, 2.49 g/cm³", "Neighbours: Na has 6 O (3 at 2.41 and 3 at 2.47 Å) [NaO₆ octahedron, angles 84 to 105°]. Cl has 3 O at 1.51 Å. O has 1 Cl at 1.51 Å and 2 Na at 2.41 and 2.47 Å.", "Formation energy: −0.761 eV per atom, from bcc Na (space group Im-3m), Cl₂ molecules and O₂ molecules.", "Magnetism: no moments survive from a start with parallel spins.", "Band gap (rev-vdW-DF2): 5.52 eV, direct, at a point near k = (0.4, 0, 0). Here k is in the reciprocal axes of the conventional cell."]}, "run_times": {"this_calculation": ["VASP, rev-vdW-DF2 single point, 2 runs (20 atoms): 36 s (3×3×3 k-mesh, spin-polarised, light settings) and 44 s (5×5×5 k-mesh) on 32 vCPUs (AMD EPYC).", "The learned potential PET-OMat, finite-difference Hessian to precondition DFT's relaxation (20 atoms): 12 s on 4 vCPUs (Intel Xeon).", "VASP, rev-vdW-DF2 relaxation (20 atoms, 3×3×3 k-mesh, 3 steps): 54 s on 32 vCPUs (AMD EPYC).", "VASP, rev-vdW-DF2 single point with band energies (20 atoms, 32 k-points, bands at 52 k-points): 81 s on 32 vCPUs (AMD EPYC).", "Together these used 1.9 vCPU-hours."]}}